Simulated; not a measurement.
{"formula": "Sc3CuN", "space_group": "Pm-3m", "property": "relaxed structure and formation energy", "method": {"name": "r²SCAN", "program": "dft", "known_error": "On compounds other than oxides and halides in our tests, it missed measured formation enthalpies by 0.06 eV per atom and volumes by 1.6% on average. Its competing phases and elements may have used any of our builds. Put on one zero, their energies agreed within 0.13 meV per atom in nine of ten, but about one magnetic run in fifty ended in another state."}, "notes": ["A learned potential took the relaxation's first steps, and DFT finished it. No distortion of lower symmetry was looked for, except any that an order of spins or orbitals brings, so the crystal may be unstable against one.", "The hull is built from a list of measured and predicted phases of these elements, in the same method. Most of those were relaxed by a learned potential and then loosely by DFT, which in a few left the potential's cell as it was.", "In our tests the cohesive energies of 22 transition metals missed by 0.4 eV per atom on average, and a compound carries its elements' errors in proportion.", "The states at the Fermi level are averaged over about 0.1 eV.", "The formation energy is relative to hcp Sc (ferromagnetic in r²SCAN, unlike the real metal; the moments lower that metal by about 40 meV per Sc atom), fcc Cu and N₂ molecules."], "caution": "Some of these results are doubtful; see the notes after them.", "values": {"formation_energy_eV_per_atom": -0.921, "energy_above_hull_meV_per_atom": 80, "cohesive_energy_eV_per_atom": 5.07, "band_gap_eV": 0.0, "states_at_fermi_level_per_eV_per_atom": 0.67, "unenhanced_sommerfeld_coefficient_mJ_per_K2_per_mol_of_atoms": 1.58, "density_g_per_cm3": 4.24, "volume_Å3_per_atom": 16.63, "magnetic_order": "ferromagnetic", "kind_of_order_is_decided_in_this_method": true, "net_moment_μB_per_formula_unit": 1.18, "dimensions_of_bonding": 3, "is_polar": false, "nearest_neighbours_Å": {"Sc–N": 2.18, "Sc–Cu": 3.09}, "neighbours": {"Sc": "2 N at 2.18 Å (180° apart), 8 Sc at 3.09 Å and 4 Cu at 3.09 Å", "Cu": "12 Sc at 3.09 Å [cuboctahedron]", "N": "6 Sc at 2.18 Å [NSc₆ octahedron]"}, "lowest_mixture_of_other_formulas": [{"formula": "Sc2Cu", "space_group": "Pnma", "share_of_atoms": 0.48, "formation_energy_eV_per_atom": -0.205, "structure_is_by_analogy": true}, {"formula": "Sc6N5", "space_group": "C2/m", "share_of_atoms": 0.44, "formation_energy_eV_per_atom": -2.002, "structure_is_from": "Alexandria"}, {"formula": "ScCu", "space_group": "Pm-3m", "share_of_atoms": 0.08, "formation_energy_eV_per_atom": -0.27, "structure_is_from": "the Materials Project"}], "energy_above_that_mixture_meV_per_atom": 80}, "structure": {"cell": {"a": 4.365}, "sites": [["Sc", "3c", 0, 0.5, 0.5], ["Cu", "1a", 0, 0, 0], ["N", "1b", 0.5, 0.5, 0.5]], "relaxed_in": "r²SCAN", "before_relaxation": {"source": "a calculated one from the Alexandria database", "space_group": "Pm-3m", "cell": {"a": 4.383}, "sites": [["Sc", "3c", 0, 0.5, 0.5], ["Cu", "1a", 0, 0, 0], ["N", "1b", 0.5, 0.5, 0.5]]}}, "notes_on_the_results": {"notes": ["Another structure of this formula, one from OQMD in space group Imma, lies 79 meV per atom below the crystal. That structure has a formation energy of −1.000 eV per atom and 16.3 Å³ per atom, and is listed with 10 atoms in its primitive cell. On its own mesh of k-points, that structure's gap is zero in r²SCAN.", "DFT often gives a metal weak moments that the real one lacks, so this one's may not be real."]}, "run_times": {"relaxation_and_ground_state": ["The learned potential PET-MAD, first guess at the structure, which DFT may not use (5 atoms): 10 s on 4 vCPUs (AMD EPYC).", "r²SCAN single point, 11 runs: from 3 s (5 atoms, 108 k-points, spin-polarised) to 32 s (10 atoms, 432 k-points, spin-polarised, light settings) on 4 vCPUs (AMD EPYC), summing to 1.7 min.", "r²SCAN relaxation (5 atoms, 500 k-points, spin-polarised, 4 steps): 8 s on 4 vCPUs (AMD EPYC).", "r²SCAN single point with band energies (5 atoms, 11×11×11 k-mesh, bands at 118 k-points, spin-polarised): 7 s on 4 vCPUs (AMD EPYC).", "Together these used 8.6 vCPU-minutes."]}}